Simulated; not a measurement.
{"formula": "Sr(BF4)3", "space_group": "P6_3/m", "property": "surface energy and work function", "of": {"face": "(1 0 -1 1)", "termination": "half a plane of F, with F (out of BF) at 0.21 Å, F (out of BF) at 0.62 Å, B (out of BF) at 1.10 Å, F at 1.40 Å, B (out of BF) at 1.61 Å, half a plane of F at 1.81 Å and 3 F at 1.98 Å beneath it as cut"}, "method": {"name": "r²SCAN on a slab", "program": "dft", "known_error": "In our r²SCAN tests on four faces of Fe and Ni, work functions were 0.25 to 1.0 eV too low, and Fe's mean surface energy matched measurement; other magnets' are untested."}, "notes": ["The slab was started in the crystal's magnetic order, and no other was tried at the face.", "The surface stress is rough: in our test on one face of a metal, it went from 0.8 to 1.9 N/m with the mesh and the thickness.", "The cut isn't flat, but goes round some atoms.", "The cut breaks 6.6 Sr–F (2.55 Å) bonds per nm², for the two new faces together.", "The slab is bare and stoichiometric. A learned potential (PET-OMat) chose its cut and starting positions, from which r²SCAN relaxed it, with its middle held. A reconstruction may have been missed, and no other thickness was tried.", "The remaining notes are on the crystal's structure and ground state.", "r²SCAN can give a metal moments that are too large, or that the real one lacks, and can choose the wrong order."], "caution": "Some of these results are doubtful; see the notes after them.", "structure": {"cell": {"a": 9.129, "c": 6.111}, "sites": [["Sr", "2c", "1/3", "2/3", 0.25], ["B", "6h", 0.3926, 0.099, 0.25], ["F", "6h", 0.021, 0.4657, 0.25], ["F", "6h", 0.2182, 0.023, 0.25], ["F", "12i", 0.2016, 0.7457, 0.5629]], "relaxed_in": "r²SCAN", "starting_structure": "a calculated one from the Alexandria database", "slab": {"atoms": 96, "thickness_A": 14.5, "surface_cell": {"a": 9.13, "b": 10.99, "gamma": 65.4}}}, "values": {"surface_energy_J_per_m2": 0.11, "work_function_eV": 10.31, "tensile_surface_stress_averaged_over_directions_N_per_m": 0.2, "outer_atoms_move_out_from_slab_middle_A": {"F": -0.52}}, "ground_state": {"method": "r²SCAN", "program": "dft", "energy_above_hull_meV_per_atom": 53, "magnetic_order": "ferromagnetic", "kind_of_order_is_decided_in_this_method": false}, "notes_on_the_results": {"notes": ["The work function lies outside the usual range, so it may be wrong.", "Relaxing moves F atoms by up to 2.3 Å, so the values are of a face that has rearranged, and may no longer end as it was cut.", "The surface energy is so low that long-range dispersion forces, which r²SCAN lacks, may add much to it.", "The atoms of so soft a crystal can stay where the learned potential left them, with forces under the limit, so the outer atoms' moves are unsure.", "Another cut of this face, which the learned potential puts about as low or lower, wasn't calculated to the end or failed a check.", "The remaining notes are on the crystal's structure and ground state.", "The magnetic order is undecided, since a rougher run with opposed spins, which are slight within the atomic spheres, ended near or below parallel spins and wasn't followed up.", "The ground state's Fermi level lies less than 0.1 eV below a gap of about 9.5 eV, with 2 holes between them for every 32 atoms. The crystal's carriers and moments are those of holes in its anions' p bands. A functional without exact exchange spreads such holes too far, and so can a hybrid on the same symmetric structure. A real crystal would probably trap them, on single anions or in bonds between two, and not be a magnetic metal."]}, "run_times": {"this_property": ["The learned potential PET-OMat, first guess at the structure, which DFT may not use (32 atoms): 46 s on 4 vCPUs (AMD EPYC).", "The learned potential PET-OMat, screening and relaxations of candidate slabs, 5 runs: from 9 s (at most 96 atoms) to 14 min (at most 200 atoms, 9 faces) on 16 vCPUs (AMD EPYC), summing to 31 min.", "r²SCAN relaxation in a fixed cell, 4 runs (spin-polarised, cell with vacuum): from 2.5 min (64 atoms, 24 k-points, 10 steps) to 43 min (128 atoms, 12 k-points, 36 steps) on 16 vCPUs (AMD EPYC), summing to 67 min.", "r²SCAN single point, 7 runs (spin-polarised): from 74 s (32 atoms, 486 k-points) to 12 min (128 atoms, 24 k-points, cell with vacuum) on 16 vCPUs, summing to 33 min.", "Together these used 35 vCPU-hours.", "These runs were for 4 cuts of its faces together."]}}